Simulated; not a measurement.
{"formula": "Fe0.75Rh0.25Ga3", "space_group": "P4_2/mnm", "property": "random alloy", "of": {"alloy": "Fe1-xRhxGa3", "x": 0.25}, "method": {"name": "r²SCAN on a special quasirandom cell of 64 atoms, at 0 K and without the entropy of mixing", "program": "The DFT code, and icet 4.0 for the arrangement", "known_error": "We have no test on such alloys, and in our tests on eight alloys of two metals, the mixing energy missed the measured or fitted one by 17 meV per atom on average, and by 48 in Cu–Au."}, "notes": ["In our tests on metals, r²SCAN made strong magnets' moments 14% too large on average, and gave moments to many that have no magnetic order, which can also shift a mixing energy.", "The cell holds only 4 Rh atoms, so it is a rough stand-in for a random alloy.", "The distances are means over each shared site's 9 nearest atoms.", "The formation energy is relative to ferromagnetic bcc Fe, fcc Rh and α-Ga.", "r²SCAN puts the magnetic metals Cr, Fe and Co too low in energy beside many of their compounds, so one that has been made can seem unstable, most of all where that element is among its competing phases. In our tests, the formation energies of CoSb, Co₂P, Zr₂Co, HfCo₂, FeGe, FeSi and Cr₃Si lay about 0.1 to 0.2 eV per atom above measured ones, but those of Pt's alloys with Cr or Fe (CrPt₃, FePt, FePt₃ and Fe₃Pt) lay about as far below."], "caution": "Some of these results are doubtful; see the notes after them.", "values": {"mixing_energy_meV_per_atom": -4.0, "interaction_parameter_eV_per_shared_site": -0.084, "formation_energy_eV_per_atom": -0.189, "net_spin_moment_μB_per_atom": 0.06, "mean_sizes_of_spin_moments_in_atomic_spheres_μB": {"Fe": 0.82, "Rh": 0.06}, "density_g_per_cm3": 7.14, "volume_Å3_per_atom": 16.09, "volume_above_vegards_law_percent": 0.8, "mean_nearest_neighbour_distances_Å": {"Fe–Fe": 2.79, "Fe–Rh": 2.84, "Fe–Ga": 2.42, "Rh–Ga": 2.5}}, "structure": {"cell": {"a": 6.271, "c": 6.544}, "sites": [[{"Fe": 0.75, "Rh": 0.25}, "4f", 0.1586, 0.1586, 0], ["Ga", "4c", 0, 0.5, 0], ["Ga", "8j", 0.3462, 0.3462, 0.2633]], "relaxed_in": "r²SCAN", "starting_structure": "one between the relaxed FeGa3 and RhGa3, both begun in the structure of FeGa3, which is a measured one from the Crystallography Open Database"}, "ground_state": {"method": "r²SCAN", "program": "dft", "energy_above_hull_meV_per_atom": 0}, "notes_on_the_results": {"notes": ["The cell has no gap in r²SCAN, so HSE06 wasn't run.", "Among measured and predicted phases the hull is of FeGa3 (P4_2/mnm) and RhGa3 (Cmcm), and lies 4 meV per atom below the end members in this structure, from which the mixing energy is taken.", "The mixing energy takes the end members on the cell's own k-points, and would be −3.9 meV per atom with them on their usual meshes. In our tests on small cells of metals, the k-points left errors of up to 4 meV per atom in the mixing energy.", "Neither end member was found to have moments, and the cell was started with parallel spins on Rh. Another cell, which was started without spin, gave a mixing energy of 4.7 meV per atom, at x = 0.25. No other start was tried, so a lower state may exist.", "Of its spins, 4 of the 12 on Fe ended against the net moment, and none had turned over.", "The structure is the supercell's average, in FeGa3's symmetry, and the atoms lie up to 0.15 Å from its sites. A learned potential took the relaxation's first steps, and DFT finished it."]}, "run_times": {"this_property": ["r²SCAN single point, 3 runs (16 atoms): from 12 s (150 k-points) to 21 s (256 k-points) on 4 vCPUs, summing to 52 s.", "r²SCAN relaxation (16 atoms, 5×5×5 k-mesh, 5 steps): 8 s on 16 vCPUs (Intel Xeon).", "r²SCAN single point with band energies (16 atoms, 5×5×5 k-mesh, bands at 59 k-points): 10 s on 16 vCPUs (AMD EPYC).", "r²SCAN single point with band energies, 2 runs (16 atoms, 5×5×5 k-mesh): 12 s (bands at 6 k-points) and 13 s (bands at 10 k-points) on 4 vCPUs (AMD EPYC).", "The learned potential PET-MAD, first guess at the structure, which DFT may not use (16 atoms): 9 s on 4 vCPUs (AMD EPYC).", "r²SCAN single point, 6 runs (16 atoms): from 20 s (128 k-points, light settings) to 2.6 min (384 k-points) on 4 vCPUs (Intel Xeon), summing to 7.5 min.", "r²SCAN single point, 2 runs (64 atoms, 96 k-points): 5.5 min and 32 min (spin-polarised) on 16 vCPUs (Intel Xeon).", "r²SCAN relaxation, 3 runs: from 24 s (16 atoms, 128 k-points, 7 steps) to 23 min (64 atoms, 48 k-points, spin-polarised, 5 steps) on 16 vCPUs (Intel Xeon), summing to 31 min.", "r²SCAN single point with band energies, 2 runs (16 atoms, 144 k-points): 11 s (bands at 98 k-points) and 21 s (bands at 271 k-points) on 16 vCPUs (Intel Xeon).", "r²SCAN single point with band energies, 2 runs (16 atoms, 144 k-points): 30 s (bands at 22 k-points) and 45 s (bands at 20 k-points) on 4 vCPUs (Intel Xeon).", "The learned potential PET-OMat, relaxations of the shaken end members, with the choice of their supercell (64 atoms): 22 s on 4 vCPUs (AMD EPYC).", "icet and the learned potential PET-OMat, search for a special quasirandom structure, and its relaxation to start DFT from (64 atoms): 24 s on 4 vCPUs (AMD EPYC).", "Together these used 19 vCPU-hours.", "Its runs, timed or not, include those on its pure end members."]}}